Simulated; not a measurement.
{"formula": "La2Y3Sc", "space_group": "C2/c", "property": "Bader charges", "method": {"name": "r²SCAN, with Bader's analysis of the density", "program": "our DFT code", "known_error": "In our tests on over 100 crystals, our DFT code's and VASP's mean charges of an element differed by 0.01 e in the median, and by about 0.3 e at most, in perchlorates, where our DFT code's match a calculation with all the electrons."}, "notes": ["Sites are numbered by element in the order of the structure's list, and are given only where an element's atoms differ by 0.05 e or more.", "A Bader charge is not an oxidation state: in a salt it's usually smaller, and in an alloy it also counts how the atoms share the space.", "Our own script averages the atoms' charges, and gives any maximum of the density on a bond between two like atoms of a non-metal or metalloid to those atoms.", "The remaining notes are on the crystal's structure and ground state.", "r²SCAN can give a metal moments that are too large, or that the real one lacks, and can choose the wrong order."], "caution": "Some of these results are doubtful; see the notes after them.", "structure": {"cell": {"a": 9.056, "b": 9.982, "c": 9.061, "beta": 100.66}, "sites": [["La", "8f", 0.1252, 0.2481, 0.1258], ["Y", "4e", 0, 0.9071, 0.25], ["Y", "8f", 0.2411, 0.4208, 0.5015], ["Sc", "4e", 0, 0.5813, 0.25]], "relaxed_in": "r²SCAN", "starting_structure": "a calculated one from the Alexandria database"}, "values": {"mean_charges_e": null}, "ground_state": {"method": "r²SCAN", "program": "our DFT code", "energy_above_hull_meV_per_atom": 94, "magnetic_order": "antiferromagnetic", "kind_of_order_is_decided_in_this_method": false}, "notes_on_the_results": {"notes": ["A run for this analysis departs from the ground state's: a moment differs by 0.25 μB. So one of the two isn't converged, or they are in different states. For that reason its figures, which follow, don't count as the crystal's values.", "Bader charges, in e, as each element's mean: La +0.16, Y +0.09 and Sc −0.58.", "Where an element's atoms differ, their charges by site are: Y1 +0.02 and Y2 +0.13.", "The atoms' regions have mean volumes, in Å³, of: La 34.7, Y 32.6 and Sc 34.2.", "The remaining notes are on the crystal's structure and ground state.", "The magnetic order is undecided, since the lowest states are too close to rank with confidence.", "In its magnetic order, a distortion shifts atoms by up to 0.07 Å, which is averaged out in the structure that is given."]}, "run_times": {"this_property": ["Our DFT code, r²SCAN single point with Bader charges, 2 runs (24 atoms, 150 k-points, spin-polarised): 18 to 27 min each on 16 vCPUs (AMD EPYC)."]}}